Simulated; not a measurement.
{"formula": "MoO3", "space_group": "Pna2_1", "property": "point defect", "of": {"defect": "interstitial O"}, "method": {"name": "HSE06 supercell at one k-point, with the atoms held where r²SCAN left them after a search in PBEsol, and corrected for its size", "program": "VASP 6.6.1, with our DFT code for the band gap and the permittivities, and pydefect 0.10.1 for the correction", "known_error": "This sort of defect wasn't checked systematically, but donors' levels deeper than 0.1 eV were 0.3 eV from measured ones on average, and anion vacancies' 0.5 eV."}, "notes": ["Charges from +2 to −2 were calculated, in a supercell of 64 atoms whose images lie 10.6 Å apart. There, at one mean-value k-point, away from Γ, VASP relaxed 19 defect structures with PBEsol, and then, with r²SCAN, the best at each charge that the defect held. A relaxation stops, often at its first step in the second functional, once it is predicted to gain under 4 meV more in the first or 8 meV in the second, and that gain is counted. One that runs out of steps may have up to 50 meV left. The size correction (after Kumagai and Oba) uses a static permittivity of 10 to 125 by axis.", "Each charge's spin was chosen in PBEsol, at a k-point that splits degenerate levels, so a higher one may be the true one. Only its likeliest places were calculated, so a lower one may have been missed. Only the nearest neighbours are listed, so longer bonds may be left out.", "In such a compound of Mo, HSE06's gap may be too wide as well as too narrow, and the levels' depths err with it.", "The remaining notes are on the crystal's structure and ground state.", "The gap in r²SCAN is typically 20 to 30% too narrow, by our tests."], "caution": "Some of these results are doubtful; see the notes after them.", "values": {"host_band_gap_eV": 3.08, "stable_charges": [2, 1, 0, -2], "transition_levels": [{"charges": "+2/+1", "above_valence_band_eV": 1.21, "below_conduction_band_eV": 1.87}, {"charges": "+1/0", "above_valence_band_eV": 1.99, "below_conduction_band_eV": 1.08}, {"charges": "0/-2", "above_valence_band_eV": 2.36, "below_conduction_band_eV": 0.72}]}, "structure": {"cell": {"a": 5.587, "b": 5.423, "c": 7.164}, "sites": [["Mo", "4a", 0.0834, 0.006, 0], ["O", "4a", 0.0083, 0.9309, 0.2479], ["O", "4a", 0.1987, 0.2867, 0.4594], ["O", "4a", 0.2512, 0.7711, 0.5362]], "relaxed_in": "r²SCAN", "starting_structure": "a calculated one from the Alexandria database"}, "ground_state": {"method": "r²SCAN", "program": "our DFT code", "energy_above_hull_meV_per_atom": 0, "magnetic_order": "none"}, "notes_on_the_results": {"notes": ["VASP then ran HSE06 on five of the defect's structures and on the perfect cell, with the atoms held. Those are the states that were stable in r²SCAN or might become so, and the hybrid hasn't tested any other charge. The valence-band top is the perfect cell's highest level, moved by r²SCAN's step from its k-point to the true top, and the gap of 3.1 eV is HSE06's by our DFT code.", "As the Fermi level rises through the gap, the defect's charge goes from +2 to +1, then 0, then −2. (+2/+1) lies 1.21 eV above the valence-band top and 1.87 eV below the conduction-band bottom. (+1/0) lies 1.99 eV above the valence-band top and 1.08 eV below the conduction-band bottom. (0/−2) lies 2.36 eV above the valence-band top and 0.72 eV below the conduction-band bottom. It takes more than one electron at once (negative U), and there the charge −1 lies 0.92 eV higher.", "Counting from the valence-band top, the study from r²SCAN's energies, in the same gap, has (+2/+1) at 0.98 eV; (+1/0) at 1.88 eV; (0/−2) at 2.30 eV.", "At a charge of −2, it has 1 Mo at 1.67 Å, and one Mo atom has moved 0.9 Å towards it. At a charge of 0, it has 1 O at 1.42 Å. At a charge of +1, with one unpaired electron and 91% of the atoms' spin on two O, it has 1 O at 1.32 Å. At a charge of +2, it has 2 O at 1.44 Å.", "At a charge of −2, HSE06 leaves a force of 1.3 eV/Å, net of any in the perfect cell, on an atom, so that state might gain up to some tenths of an eV by relaxing."]}, "run_times": {"this_property": ["Our DFT code, r²SCAN single point (16 atoms, 48 k-points): 8 s on 4 vCPUs (AMD EPYC).", "Our DFT code, HSE06 single point with band energies (16 atoms, 54 k-points, bands at 3 k-points): 83 s on 16 vCPUs (AMD EPYC).", "Our DFT code, r²SCAN single point with band energies (16 atoms, 96 k-points, bands at 4 k-points): 16 s on 4 vCPUs (AMD EPYC).", "Our DFT code, r²SCAN DFPT Γ-point phonons, permittivity and Born charges with their ground state (16 atoms, 72 k-points, further k-points of its own for the field's response): 51 s on 16 vCPUs (AMD EPYC).", "Our DFT code, r²SCAN DFPT Γ-point phonons with their ground state (16 atoms, 280 k-points): 91 s on 16 vCPUs (AMD EPYC).", "pydefect, finite-size charge corrections, 21 runs: 2 to 3 s each on 4 vCPUs (AMD EPYC), summing to 57 s.", "Its runs, timed or not, include those on the perfect crystal, and the semilocal search for the defect's structures."]}}